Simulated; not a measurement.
{"material": "amorphous Ta₅₀Ti₄₀Bi₁₀ oxide", "nominal_atomic_percent": {"Bi": 3.12, "O": 68.75, "Ta": 15.62, "Ti": 12.5}, "how_its_cells_were_made": "The learned potential PET-MAD-S 1.6 cooled 6 melts of about 96 atoms (starting temperature 3700 to 4400 K) at 81 to 96 K/ps, with its pressure corrected to DFT's, to 45% of their starting temperature, and then to 300 K in a few ps. VASP, in r²SCAN+rVV10 without spin, then relaxed each glass's atoms and volume at 0 K. Springs kept the hot anions from pairing. So fast a quench leaves more disorder than a real glass has, and the composition may really crystallise or unmix.", "cell": "Number 5 of 6. One cell's values scatter about the glass's.", "atoms_in_the_cell": {"Bi": 3, "O": 66, "Ta": 15, "Ti": 12}, "structure": {"method": "A learned potential's quench, last relaxed in r²SCAN+rVV10 by our DFT code.", "cubic_cell_side_angstrom": 10.775, "positions_angstrom": {"Bi": [[8.32, 6.11, 4.02], [4.65, 10.3, 4.57], [1.31, 1.19, 3.8]], "O": [[3.34, 6.09, 6.09], [9.78, 8.56, 8.63], [9.24, 3.78, 10.43], [10.21, 1.57, 2.44], [5.56, 8.21, 6.36], [3.79, 8.63, 1.23], [3.43, 0.73, 3.17], [7.56, 2.44, 1.68], [7.22, 5.69, 2.22], [4.87, 3.97, 3.07], [9.2, 4.38, 6.64], [1.31, 0.09, 1.9], [9.92, 2.37, 4.92], [3.49, 1.12, 8.27], [7.99, 0.53, 3.78], [10.21, 7.32, 6.11], [9.88, 0.53, 7.12], [2.59, 8.42, 9.9], [3.17, 8.7, 4.06], [10.34, 9.76, 4.97], [4.82, 9.32, 8.67], [7.69, 5.62, 10.19], [10.7, 1.47, 10.45], [1.97, 3.26, 3.53], [9.18, 4.11, 2.53], [4.32, 3.86, 9.4], [3.43, 2.77, 1.15], [3.02, 0.02, 5.78], [10.66, 7.02, 10.47], [5.96, 2.89, 6.82], [5.86, 5.44, 5.31], [3.43, 5.64, 1.36], [10.6, 3.67, 8.4], [0.42, 9.53, 0.03], [8.45, 0.16, 0.63], [7.47, 3.44, 4.42], [0.9, 4.56, 5.97], [7.26, 0.03, 8.94], [8.13, 9.28, 6.6], [9.29, 5.97, 8.42], [4.48, 6.66, 8.69], [2.29, 5.79, 3.53], [1.12, 9.59, 7.73], [5.99, 0.37, 6.8], [9.84, 9.53, 2.33], [1.48, 8.03, 1.86], [8.45, 2.33, 7.82], [5.6, 1.53, 9.83], [4.98, 6.92, 3.03], [9.98, 6.66, 2.76], [7.12, 8.05, 8.86], [6.42, 5.48, 7.81], [5.43, 1.76, 4.21], [1.13, 6.66, 8.18], [7.85, 8.22, 3.92], [5.99, 4.21, 0.64], [5.4, 6.61, 0.16], [3.73, 3.53, 5.54], [3.14, 0.31, 10.75], [6.91, 3.49, 9.17], [1.98, 2.82, 9.55], [5.99, 9.29, 0.17], [0.96, 4.15, 0.91], [8.55, 8.01, 0.66], [5.59, 0.81, 1.61], [1.21, 1.85, 6.76]], "Ta": [[3.15, 7.41, 2.79], [5.63, 3.47, 5.1], [6.46, 9.54, 7.61], [10.37, 7.87, 1.46], [5.06, 6.46, 6.74], [7.96, 4.2, 1.06], [5.65, 5.13, 9.57], [8.62, 2.32, 3.38], [10.17, 2.46, 6.78], [4.55, 8.17, 10.15], [8.59, 7.33, 9.71], [6.67, 0.21, 0.14], [3.62, 2.05, 9.95], [10.64, 5.81, 7.02], [10.0, 9.48, 6.83]], "Ti": [[2.21, 0.39, 7.28], [2.48, 4.71, 5.07], [5.27, 5.47, 1.96], [0.88, 8.16, 9.19], [8.54, 4.21, 8.58], [10.3, 0.32, 1.0], [2.37, 4.22, 1.95], [0.33, 3.19, 10.2], [6.66, 1.82, 8.14], [2.23, 9.74, 0.77], [8.84, 9.68, 3.88], [4.6, 1.99, 2.52]]}}, "density": {"method": "The volume that VASP's r²SCAN+rVV10 gave after the learned potential's quench.", "known_error": "It was 4% from the measured density (root mean square) in 45 oxide glasses and dense films.", "g_per_cm3": 6.6}, "thermal_conductivity": {"method": "Calculated by the harmonic theory of Allen and Feldman, in r²SCAN+rVV10 without spin, by our plane-wave PAW DFT code. That relaxed the cell's atoms again at its volume, to 0.003 eV/Å, and found its force constants by perturbation theory, at 500 eV and Γ. They were interpolated to 4×4×4 wavevectors, with the long-ranged forces of the Born charges. A mode's diffusivity sums its couplings to the others by the heat flux, and we gave that sum's delta function a Gaussian's standard deviation of 1.2 meV, which is four spacings of the lower half of the modes. The modes have Bose–Einstein statistics, and the structure is frozen at every temperature. Anharmonicity, the long free paths of sound waves, any electrons' heat and a film's interfaces are left out.", "known_error": "It usually reads low, and it failed its check on films. For about 55 bulk oxide glasses at room temperature, it gave a median 0.8 of the measured value, and 0.65 to 1.1 for eight in ten. About a quarter of those were measured as diffusivities, which we multiplied by our own heat capacities. For 19 oxide and nitride films the median was 0.8 too, but that range was 0.5 to 1.6, and it predicted the changes between one laboratory's films no better than assuming none. In–Zn and In–Ga–Zn oxides read 0.45 to 0.75, and no oxide of Hf or Zr could be checked. Other temperatures are nearly unchecked, and the cold values can be much lower still, as Si₃N₄'s was at 100 K.", "at_300_k_w_per_m_k": 0.704, "along_x_y_and_z_at_300_k_w_per_m_k": [0.739, 0.739, 0.634], "by_temperature_w_per_m_k": {"100 K": 0.341, "150 K": 0.474, "200 K": 0.574, "250 K": 0.649, "300 K": 0.704, "400 K": 0.776, "500 K": 0.818, "600 K": 0.844}}, "dielectric_response": {"method": "Perturbation theory in r²SCAN+rVV10 by our DFT code, on a shifted 2×2×2 mesh, with the ions' part from the harmonic modes at Γ. One soft mode can dominate that part in a cell.", "known_error": "These weren't themselves checked against measurements. In 356 oxide cells both constants were a median 2% above those of a method in VASP, whose static constant erred by about 25% against measured oxides. That one was 1.6 to 1.8 times too high for five of nine films with much La or Zr, and only 0.4 to 0.6 of the four highest measured constants, those of Nb₂O₅, SrTa₂O₆, LaLuO₃ and a bismuth borate.", "electronic_dielectric_constant": 4.85, "static_dielectric_constant": 24.6, "mean_born_charges_e": {"Bi": 4.68, "O": -2.59, "Ta": 6.43, "Ti": 5.04}}, "run_times": ["r²SCAN+rVV10 relaxation, perturbation theory with a field and Allen–Feldman sums in our DFT code (96 atoms): 543 s on 16 vCPUs (AMD EPYC)."]}